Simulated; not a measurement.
{"formula": "Hg2NbF6", "space_group": "P-31m", "property": "optical response and colour of a metal", "method": {"name": "r²SCAN+rVV10", "program": "dft", "known_error": "In our tests on 21 metals, its reflectance near 633 nm missed the measured one by 4 percentage points in the median, but by 19 to 28 in copper, TiN and AuAl₂, and in an earlier test by 38 in VN."}, "notes": ["The spectrum is that of independent particles, without local fields or spin–orbit coupling. The free electrons' damping isn't calculated, but taken as 0.1 eV. The transitions between bands are smeared by 0.1 eV, and their lifetimes, which would smooth peaks and dips, are left out.", "A reflectance is a flat surface's at normal incidence, and the colour is that of its mirror reflection in daylight. They and ε are means over polarisations. The film is free-standing and has that mean ε, and the sunlight is AM1.5G. The sphere is far smaller than the wavelength, and a value for a range is a mean over photon energy. The dip is the lowest clear local minimum from 390 to 750 nm, and its place is only rough.", "The lowest plasmon is taken as the first energy at which ε₁ rises through zero with an ε₂ under 2, or under 5 if that zero is sharp. The strongest peak of energy loss can lie far higher."], "values": {"unscreened_plasma_energy_of_free_electrons_eV": 3.09, "least_unscreened_plasma_energy_over_polarisations_eV": 0.1, "polarisation_of_plasmon_and_onset": "across c", "lowest_plasmon_eV": 1.73, "interband_onset_eV": 2.72, "width_of_clear_window_above_plasmon_eV": 0.99, "reflectance_percent": {"450 nm": 18, "550 nm": 8, "633 nm": 4, "650 nm": 4}, "permittivity_at_633_nm": {"ε1": 2.2, "ε2": 0.13}, "dip_in_reflectance": {"wavelength_nm": 660, "reflectance_percent": 4}, "interband_ε2": {"0.5 eV": 0.0, "0.75 eV": 0.0, "1 eV": 0.0, "1.25 eV": 0.0, "1.5 eV": 0.0, "2 eV": 0.02, "3 eV": 4.1, "5 eV": 1.0}, "colour_CIELAB": {"L*": 34, "a*": 4, "b*": -25, "C*": 25}, "sunlight_absorbed_by_an_opaque_piece_percent": 65, "daylight_through_a_10_nm_film_percent": 95, "width_of_hyperbolic_range_eV": 1.38, "absorption_of_a_small_sphere_in_water_um2_per_um3": {"400 to 700 nm": 3.6, "700 to 1350 nm": 26}, "mean_interband_ε2_from_800_to_2500_nm": 0.0}, "structure": {"cell": {"a": 4.903, "c": 6.964}, "sites": [["Hg", "2c", "1/3", "2/3", 0], ["Nb", "1b", 0, 0, 0.5], ["F", "6k", 0.313, 0, 0.3379]], "relaxed_in": "r²SCAN+rVV10", "starting_structure": "a calculated one from the Alexandria database"}, "ground_state": {"method": "r²SCAN+rVV10", "program": "dft", "energy_above_hull_meV_per_atom": 25, "magnetic_order": "none"}, "notes_on_the_results": {"notes": ["The free electrons' plasma energy is 3.09 eV (3.8 across c and 0.1 along c). The plasmon is given for light polarised across c, where the crystal conducts best. With the transitions between bands, the lowest plasmon lies at 1.73 eV, where that polarisation's ε₁ rises through zero and ε₂, with the free electrons' part, is 0.28. By axis, the lowest plasmons are: 1.73 eV across c and none under 8 eV along c.", "Up to 8 eV, the mean ε₂ of the transitions between bands has local peaks of 4.3 at 3.2 eV and 5.7 at 6.8 eV. For light polarised across c, the ε₂ of the transitions between bands first reaches 1 at 2.72 eV. It stays under 1 from the plasmon up to 2.72 eV, which is a clear window of 0.99 eV.", "At 633 nm, depending on the polarisation, it reflects 1% across c and 11% along c, a contrast of 10 points.", "Between 0.5 and 5 eV, a small sphere of it in water absorbs with its most prominent peak at 1.34 eV, where its cross-section for each volume is 158 μm² per μm³ and ε is −3.4 + 0.59i for the polarisation that absorbs most. The sphere's plasmon needs ε₁ near −3.5 and a small ε₂.", "From 0.3 eV, the lowest energy that is looked at, to 1.68 eV the crystal is hyperbolic: ε₁ is negative for one polarisation and positive for another, and in both larger in size than ε₂. The loss matters least at 1.03 eV, where ε is −9.0 + 1.3i across c and 3.7 + 0.00i along c. Its upper end is set by the negative ε₁, and just beyond it ε is −0.25 + 0.30i across c.", "Correlation, which makes the electrons of a narrow d band heavier, is left out, so the real plasma energies are probably lower. Local fields would change ε most for light polarised perpendicular to its layers.", "The remaining notes are on the crystal's structure and ground state.", "The crystal lies 25 meV per atom above another structure of this formula, one from our own calculations in space group C2/m."]}, "run_times": {"this_property": ["r²SCAN+rVV10 single point with independent-particle optics (9 atoms, 375 k-points, 97 bands, k·p interpolation between the k-points): 26 s on 4 vCPUs (AMD EPYC)."]}}